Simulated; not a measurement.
{"formula": "Cs2MnICl6", "space_group": "I4/mmm", "property": "refractive index and optical absorption", "method": {"name": "r²SCAN+U+rVV10 by independent particles, moved to HSE06's gap, without excitons, local fields, phonons or spin–orbit coupling", "program": "dft", "known_error": "We have no test on magnets, and in our tests on 54 other crystals with direct gaps over 1.2 eV, it missed the refractive index measured below the gap by 3% on average."}, "notes": ["Spin–orbit coupling, which is left out, narrows the band gap by an estimated 0.20 eV, and may move the onsets by as much.", "The onsets share the error of HSE06's gap. In our tests on 44 magnetic insulators of 3d metals, HSE06 missed the measured gap, mostly an edge of absorption, by 0.7 eV on average, and was usually too wide.", "The remaining notes are on the crystal's structure and ground state.", "In our tests on five chlorides and bromides, the gap in r²SCAN with a U was up to 1.5 eV too narrow.", "With spin–orbit coupling a gap in r²SCAN+U+rVV10 is usually too narrow, so it needn't be nearer the real one than the gap without.", "r²SCAN+U+rVV10 can choose the wrong magnetic order, or give one to a crystal that really has none."], "structure": {"cell": {"a": 7.959, "c": 10.431}, "sites": [["Cs", "4d", 0, 0.5, 0.25], ["Mn", "2a", 0, 0, 0], ["I", "2b", 0, 0, 0.5], ["Cl", "4e", 0, 0, 0.2573], ["Cl", "8h", 0.2038, 0.2038, 0]], "relaxed_in": "r²SCAN+U+rVV10 (U = 1.7 eV on Mn)", "starting_structure": "a calculated one from the Alexandria database"}, "values": {"refractive_index_at_long_wavelengths": 2.22, "electronic_permittivity": 4.95, "refractive_index_at_589_nm": 1.57, "refractive_index_at_589_nm_by_polarisation": {"across c": 1.23, "along c": 2.24}, "birefringence_at_long_wavelengths": 0.207, "birefringence_at_589_nm": 1.014, "abbe_number": null, "onset_of_direct_absorption_at_1_per_μm_eV": 1.51, "onset_above_band_gap_eV": 0.0, "onset_of_direct_absorption_at_10_per_μm_eV": 1.61, "direct_absorption_at_589_nm_per_μm": 31, "efficiency_of_an_ideal_solar_cell_0.5_μm_thick_by_direct_absorption_percent": 30.3}, "ground_state": {"method": "r²SCAN+U+rVV10", "program": "dft", "energy_above_hull_meV_per_atom": 82, "magnetic_order": "antiferromagnetic"}, "notes_on_the_results": {"notes": ["Every transition is moved up by 0.76 eV, which makes the least direct gap 1.51 eV, as in HSE06. That is also its band gap.", "The transition across r²SCAN+U+rVV10's least direct gap is allowed: its Kane energy 2|p|²/m is 2.00 eV, as a mean over polarisations (3.0 across c and 0.00 along c). That is summed over the 2 transitions within about 0.03 eV of the lowest.", "Some polarisation reaches 1 per μm at 1.51 eV, but from 2.78 to 2.97 eV none does, and only at 2.99 eV do they all. By axis, it is first reached at 1.51 eV across c and 2.99 eV along c. In between, the strongest absorption falls back to 0.48 per μm, at 2.88 eV.", "Up to 9 eV, the mean ε₂, smoothed by 0.1 eV, has 5 peaks, of which the lowest in energy and the most prominent are 7.9 at 1.9 eV, 4.4 at 4.2 eV, 3.5 at 5.8 eV and 2.9 at 8.8 eV.", "Light of 589 nm lies above the direct gap, so the index there is the real part of a complex one, which we haven't tested and which can change fast with the wavelength. The mean index doesn't rise from 656 nm to 486, where it is 2.83 and 1.12, so it has no Abbe number.", "The mean indices, the absorption, its onsets and the efficiency are from n and k averaged over the three principal polarisations, whose permittivities are the eigenvalues of the complex tensor. The electronic permittivity is the mean of those eigenvalues in the static limit, and so needn't be the mean index squared. At 589 nm the three polarisations have indices of 1.23, 1.23 and 2.24, and coefficients 4πk/λ of 46, 46 and 0.13 per μm. Where the polarisations differ much, a real film or powder can be far from their mean, depending on its grains' size and orientation. Strong transitions at lower photon energies push at least one polarisation's ε₁ near or below zero there. Local fields and those transitions' lifetimes would move and weaken that resonance, so the values at this wavelength are only rough.", "Sunlight (AM1.5G) offers 28.7 mA/cm² above the band gap of 1.51 eV, of which a film 500 nm thick on a mirror, with no reflection at its front, absorbs 27.1. With only the radiative loss of a perfect absorber with that gap, a film's efficiency would be 30.3%. That is as uncertain as the absorption near the edge.", "The shift exceeds the gap that it corrects, so the strength of the absorption near the edge is uncertain. Where that absorption is strong, the index is uncertain too, even at long wavelengths. In a magnet one shift for all transitions is crude, and those within an ion's own shell, which colour many such crystals, are missing. If p, d or f levels of I form a band edge, spin–orbit coupling mixes them, which can shrink the spread between polarisations."]}, "run_times": {"this_property": ["HSE06 single point with band energies (20 atoms, 18 k-points, bands at 4 k-points, spin-polarised): 42 s on 32 vCPUs (Intel Xeon).", "r²SCAN+U+rVV10 single point with independent-particle optics (20 atoms, 64 k-points, 216 bands, k·p interpolation between the k-points, spin-polarised): 3.0 min on 16 vCPUs (Intel Xeon).", "r²SCAN+U+rVV10 single point with independent-particle optics (20 atoms, 64 k-points, 1 k-point for the optics, 43 empty bands, spin-polarised): 1.7 min on 16 vCPUs (Intel Xeon).", "Together these used 98 vCPU-minutes."]}}